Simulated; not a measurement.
{"formula": "La2ZnPtO6", "space_group": "P2_1/c", "property": "dielectric response", "method": {"name": "r²SCAN perturbation theory, at 0 K", "program": "dft", "known_error": "In our tests against measurements, in r²SCAN, electronic permittivities over 5, in transition metals' compounds, were typically 16% too high (12 crystals), and static ones from 20 to 40 were 16% off (20, mostly measured at room temperature)."}, "notes": ["The indices and the reflectance, at normal incidence, hold well below the gap and above the vibrations, and the polarisability is by Clausius and Mossotti's relation. A single permittivity is a mean over directions, and the single index and the reflectance follow from the mean electronic permittivity. The principal indices are listed lowest first, and the birefringence is their spread.", "Tensors have x along a and y in the plane of a and b, and a Born tensor is that of the atom at its site's listed position, with a row for each direction of the field. An element's sites are numbered in the structure's order.", "The listed frequencies are harmonic, at Γ and transverse, with each degenerate set given once. Stability away from Γ wasn't calculated.", "The values leave out spin–orbit coupling.", "The remaining notes are on the crystal's structure and ground state.", "The gap of an oxide of Zn, Cd, In or tetravalent Sn in r²SCAN is often half the real one."], "caution": "Some of these results are doubtful; see the notes after them.", "values": {"static_permittivity": 20.7, "electronic_permittivity": 5.76, "ionic_permittivity": 15.0, "refractive_index": 2.4, "principal_refractive_indices": [2.382, 2.404, 2.413], "birefringence": 0.031, "reflectance_below_the_gap": 0.169, "electronic_polarisability_Å3_per_formula_unit": 18.5, "static_permittivity_tensor": [[21.1, 0, 0.1], [0, 20.7, 0], [0.1, 0, 20.3]], "electronic_permittivity_tensor": [[5.79, 0, -0.06], [0, 5.78, 0], [-0.06, 0, 5.71]], "born_charges_e": [{"site": "La", "mean": 4.33, "tensor": [[4.48, -0.32, -0.27], [-0.27, 4.32, 0.05], [0.16, 0.33, 4.18]]}, {"site": "Zn", "mean": 2.88, "tensor": [[2.85, -0.19, 0.24], [0.14, 2.92, 0.04], [-0.2, 0.07, 2.87]]}, {"site": "Pt", "mean": 2.43, "tensor": [[2.46, -0.2, -0.27], [0.02, 2.37, -0.01], [0.13, 0.03, 2.46]]}, {"site": "O1", "mean": -2.33, "tensor": [[-2.28, -0.25, -0.3], [-0.28, -1.81, 0.18], [-0.53, 0.16, -2.92]]}, {"site": "O2", "mean": -2.32, "tensor": [[-2.72, 0.37, 0.23], [0.52, -2.27, -0.13], [0.19, 0.04, -1.99]]}, {"site": "O3", "mean": -2.32, "tensor": [[-2.14, -0.55, 0.34], [-0.38, -2.88, 0.53], [0.21, 0.36, -1.94]]}], "infrared_active_frequencies_cm-1": [77, 112, 115, 122, 124, 134, 139, 140, 151, 181, 191, 192, 204, 216, 224, 267, 279, 280, 284, 321, 322, 366, 387, 388, 395, 431, 437, 537, 539, 556, 556, 558, 577], "permittivity_that_each_adds": [0.04, 0.48, 0.39, 0.06, 0.04, 2.68, 2.09, 1.57, 0.25, 0.66, 0.83, 0.76, 0.33, 0.02, 0.26, 0.0, 0.0, 0.33, 0.35, 0.06, 0.99, 0.0, 0.55, 0.02, 0.89, 0.09, 0.02, 0.0, 0.45, 0.35, 0.37, 0.0, 0.02], "other_optical_frequencies_cm-1": [88, 94, 134, 136, 152, 154, 178, 196, 209, 235, 259, 295, 319, 351, 366, 371, 374, 443, 569, 570, 574, 605, 635, 638], "highest_polar_longitudinal_frequency_cm-1": 639}, "structure": {"cell": {"a": 5.591, "b": 5.7, "c": 9.703, "beta": 125.19}, "sites": [["La", "4e", 0.2607, 0.0494, 0.7495], ["Zn", "2a", 0, 0, 0], ["Pt", "2d", 0.5, 0, 0.5], ["O", "4e", 0.1648, 0.0213, 0.2525], ["O", "4e", 0.2553, 0.7037, 0.0464], ["O", "4e", 0.3462, 0.2106, 0.0475]], "relaxed_in": "r²SCAN", "starting_structure": "a calculated one from the Open Quantum Materials Database"}, "ground_state": {"method": "r²SCAN", "program": "dft", "energy_above_hull_meV_per_atom": 0, "magnetic_order": "none"}, "notes_on_the_results": {"notes": ["The k-mesh may be coarse for the vibrations. It wasn't refined further, since a small error in their forces would change the static permittivity by under 4%.", "Of the 15.0 that the ions add to the mean permittivity, 2.68 comes from the vibration at 134 cm⁻¹ (kinetic energy 54% La and 32% Pt), 2.09 from that at 139 cm⁻¹ (52% La, 27% Pt and 12% Zn) and 1.57 from that at 140 cm⁻¹ (45% La, 32% Pt and 17% Zn). The lowest vibration that adds 0.1 or more is at 112 cm⁻¹ (67% La, 19% Zn and 10% Pt), and adds 0.48. The polar vibrations' mean frequency, weighted by what each adds and taken over inverse squares, is 167 cm⁻¹.", "The lowest optical vibration's kinetic energy is 77% La and 14% Pt, and the highest one's 100% O.", "The structure's symmetry forbids piezoelectricity."]}, "run_times": {"this_property": ["r²SCAN DFPT Γ-point phonons, permittivity and Born charges with their ground state (20 atoms, 75 k-points, further k-points of its own for the field's response): 84 s on 16 vCPUs (AMD EPYC)."]}}